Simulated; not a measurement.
{"series": "on amorphous SiO₂ with 4.1 OH per nm²: a precursor of Si binds at O–H and loses Cl as HCl", "what_changes": "the rest of the precursor", "about": "These values are gathered from the members' own records, and the series may have further members that aren't given here. A pair of members is compared in the methods that have both. The methods disagree on it if two put it in opposite orders, each by more than any stated margin, and it's otherwise too close to tell if one is within that margin. Signs are counted likewise. A percentage is null where the mean size is within the margin. Agreement between methods doesn't show that they're right.", "quantities": [{"quantity": "the barrier from the lowest earlier minimum on the surface to the saddle, in eV", "methods_and_checks": ["Plane-wave PAW DFT on slabs in the DFT code, with no zero-point terms. A learned potential proposed the structures, r²SCAN+rVV10 converged them, and any other method is a single point on those. This sort of step missed our check against measurements. Against 4 measured apparent activation energies, of silanes with silica's OH and of water with Al–CH₃, with zero-point terms added, r²SCAN+rVV10 was off by 0.27 eV on average (31% of their mean size), and too low in 2. On the same structures the error was 0.26 eV (30%) in HSE06-D3(BJ), 0.28 eV (33%) in rev-vdW-DF2, 0.48 eV (56%) in RPBE. Of 5 differences over 0.3 eV between those cases, r²SCAN+rVV10 had the right sign in 3, and was off by 0.45 eV (55%) on average. One reference was measured in supercritical CO₂, and one is our slope through two measured rates. No barrier of a metal precursor, or on a nitride, was checked. As a rough test of energies, one molecule's ligand exchanges in r²SCAN+rVV10 released this share of a whole cycle's measured heat, which includes the film's condensation: 72% for Al₂O₃. RPBE has no dispersion term, so can put a state that dispersion binds, as it does a large adsorbed molecule, far too high. The methods' agreement is therefore also counted without it. A value “on a cluster” is a hybrid's on the slab, corrected to the named method on a cluster that is cut from it, and so isn't independent of that hybrid's."], "members": [{"member": "Si(nPr)Cl₃", "note": "Its own record lists a doubt. It lies at whichever site of one amorphous patch its own search chose, so a difference from another member can be that of their sites.", "r²SCAN+rVV10": 1.27, "CCSD(T) on a cluster": 1.42, "HSE06-D3(BJ)": 1.42, "rev-vdW-DF2": 1.27, "RPBE": 1.02, "ωB97M-V": 1.38}, {"member": "SiCl₄", "note": "It lies at whichever site of one amorphous patch its own search chose, so a difference from another member can be that of their sites.", "r²SCAN+rVV10": 1.02, "CCSD(T) on a cluster": 1.17, "HSE06-D3(BJ)": 1.18, "rev-vdW-DF2": 1.07, "RPBE": 1.36, "ωB97M-V": 1.08}, {"member": "SiHCl₃", "note": "It lies at whichever site of one amorphous patch its own search chose, so a difference from another member can be that of their sites.", "r²SCAN+rVV10": 0.76, "CCSD(T) on a cluster": 0.92, "HSE06-D3(BJ)": 0.92, "rev-vdW-DF2": 0.8, "RPBE": 0.83, "ωB97M-V": 0.85}, {"member": "SiMe₃Cl", "note": "It lies at whichever site of one amorphous patch its own search chose, so a difference from another member can be that of their sites.", "r²SCAN+rVV10": 1.25, "CCSD(T) on a cluster": 1.38, "HSE06-D3(BJ)": 1.42, "rev-vdW-DF2": 1.29, "RPBE": 1.31, "ωB97M-V": 1.3}, {"member": "Si₂Cl₆", "note": "It lies at whichever site of one amorphous patch its own search chose, so a difference from another member can be that of their sites.", "r²SCAN+rVV10": 0.86, "CCSD(T) on a cluster": 0.95, "HSE06-D3(BJ)": 0.94, "rev-vdW-DF2": 0.84, "RPBE": 1.06, "ωB97M-V": 0.85}], "agreement": {"margin": 0.03, "all methods but CCSD(T) on a cluster and RPBE": {"on_each_member's_sign": {"agree": 5, "disagree": 0}, "on_each_pair's_order": {"agree": 8, "disagree": 0, "too_close_to_tell": 2}}, "all methods": {"on_each_member's_sign": {"agree": 5, "disagree": 0}, "on_each_pair's_order": {"agree": 5, "disagree": 4, "too_close_to_tell": 1}}, "HSE06-D3(BJ) against r²SCAN+rVV10": {"on_each_member's_sign": {"agree": 5, "disagree": 0}, "on_each_pair's_order": {"agree": 8, "disagree": 0, "too_close_to_tell": 2}, "mean_difference": 0.144, "mean_absolute_difference_as_percent_of_the_mean_size": 14.0, "mean_absolute_difference_in_changes_between_members_as_percent_of_their_mean_size": 13.5}, "rev-vdW-DF2 against r²SCAN+rVV10": {"on_each_member's_sign": {"agree": 5, "disagree": 0}, "on_each_pair's_order": {"agree": 9, "disagree": 0, "too_close_to_tell": 1}, "mean_difference": 0.022, "mean_absolute_difference_as_percent_of_the_mean_size": 2.9, "mean_absolute_difference_in_changes_between_members_as_percent_of_their_mean_size": 12.8}, "ωB97M-V against r²SCAN+rVV10": {"on_each_member's_sign": {"agree": 5, "disagree": 0}, "on_each_pair's_order": {"agree": 8, "disagree": 0, "too_close_to_tell": 2}, "mean_difference": 0.06, "mean_absolute_difference_as_percent_of_the_mean_size": 6.2, "mean_absolute_difference_in_changes_between_members_as_percent_of_their_mean_size": 19.9}, "CCSD(T) on a cluster against r²SCAN+rVV10": {"on_each_member's_sign": {"agree": 5, "disagree": 0}, "on_each_pair's_order": {"agree": 8, "disagree": 0, "too_close_to_tell": 2}, "mean_difference": 0.136, "mean_absolute_difference_as_percent_of_the_mean_size": 13.2, "mean_absolute_difference_in_changes_between_members_as_percent_of_their_mean_size": 11.3}, "RPBE against r²SCAN+rVV10": {"on_each_member's_sign": {"agree": 5, "disagree": 0}, "on_each_pair's_order": {"agree": 6, "disagree": 3, "too_close_to_tell": 1}, "mean_difference": 0.084, "mean_absolute_difference_as_percent_of_the_mean_size": 17.8, "mean_absolute_difference_in_changes_between_members_as_percent_of_their_mean_size": 93.6}}}, {"quantity": "the largest rise on the whole way from the reactants to the products, any desorption included, in eV", "methods_and_checks": ["Plane-wave PAW DFT on slabs in the DFT code, with no zero-point terms. A learned potential proposed the structures, r²SCAN+rVV10 converged them, and any other method is a single point on those. This sort of step missed our check against measurements. Against 4 measured apparent activation energies, of silanes with silica's OH and of water with Al–CH₃, with zero-point terms added, r²SCAN+rVV10 was off by 0.27 eV on average (31% of their mean size), and too low in 2. On the same structures the error was 0.26 eV (30%) in HSE06-D3(BJ), 0.28 eV (33%) in rev-vdW-DF2, 0.48 eV (56%) in RPBE. Of 5 differences over 0.3 eV between those cases, r²SCAN+rVV10 had the right sign in 3, and was off by 0.45 eV (55%) on average. One reference was measured in supercritical CO₂, and one is our slope through two measured rates. No barrier of a metal precursor, or on a nitride, was checked. As a rough test of energies, one molecule's ligand exchanges in r²SCAN+rVV10 released this share of a whole cycle's measured heat, which includes the film's condensation: 72% for Al₂O₃. RPBE has no dispersion term, so can put a state that dispersion binds, as it does a large adsorbed molecule, far too high. The methods' agreement is therefore also counted without it. A value “on a cluster” is a hybrid's on the slab, corrected to the named method on a cluster that is cut from it, and so isn't independent of that hybrid's."], "members": [{"member": "Si(nPr)Cl₃", "note": "Its own record lists a doubt. It lies at whichever site of one amorphous patch its own search chose, so a difference from another member can be that of their sites.", "r²SCAN+rVV10": 1.27, "CCSD(T) on a cluster": 1.42, "HSE06-D3(BJ)": 1.42, "rev-vdW-DF2": 1.27, "RPBE": 1.44, "ωB97M-V": 1.38}, {"member": "SiCl₄", "note": "It lies at whichever site of one amorphous patch its own search chose, so a difference from another member can be that of their sites.", "r²SCAN+rVV10": 1.02, "CCSD(T) on a cluster": 1.17, "HSE06-D3(BJ)": 1.18, "rev-vdW-DF2": 1.07, "RPBE": 1.61, "ωB97M-V": 1.08}, {"member": "SiHCl₃", "note": "It lies at whichever site of one amorphous patch its own search chose, so a difference from another member can be that of their sites.", "r²SCAN+rVV10": 0.76, "CCSD(T) on a cluster": 0.92, "HSE06-D3(BJ)": 0.92, "rev-vdW-DF2": 0.8, "RPBE": 1.15, "ωB97M-V": 0.85}, {"member": "SiMe₃Cl", "note": "It lies at whichever site of one amorphous patch its own search chose, so a difference from another member can be that of their sites.", "r²SCAN+rVV10": 1.25, "CCSD(T) on a cluster": 1.38, "HSE06-D3(BJ)": 1.42, "rev-vdW-DF2": 1.29, "RPBE": 1.46, "ωB97M-V": 1.3}, {"member": "Si₂Cl₆", "note": "It lies at whichever site of one amorphous patch its own search chose, so a difference from another member can be that of their sites.", "r²SCAN+rVV10": 0.86, "CCSD(T) on a cluster": 0.95, "HSE06-D3(BJ)": 0.94, "rev-vdW-DF2": 0.84, "RPBE": 1.53, "ωB97M-V": 0.86}], "agreement": {"margin": 0.03, "all methods but CCSD(T) on a cluster and RPBE": {"on_each_member's_sign": {"agree": 5, "disagree": 0}, "on_each_pair's_order": {"agree": 8, "disagree": 0, "too_close_to_tell": 2}}, "all methods": {"on_each_member's_sign": {"agree": 5, "disagree": 0}, "on_each_pair's_order": {"agree": 4, "disagree": 4, "too_close_to_tell": 2}}, "HSE06-D3(BJ) against r²SCAN+rVV10": {"on_each_member's_sign": {"agree": 5, "disagree": 0}, "on_each_pair's_order": {"agree": 8, "disagree": 0, "too_close_to_tell": 2}, "mean_difference": 0.144, "mean_absolute_difference_as_percent_of_the_mean_size": 14.0, "mean_absolute_difference_in_changes_between_members_as_percent_of_their_mean_size": 13.5}, "rev-vdW-DF2 against r²SCAN+rVV10": {"on_each_member's_sign": {"agree": 5, "disagree": 0}, "on_each_pair's_order": {"agree": 9, "disagree": 0, "too_close_to_tell": 1}, "mean_difference": 0.022, "mean_absolute_difference_as_percent_of_the_mean_size": 2.9, "mean_absolute_difference_in_changes_between_members_as_percent_of_their_mean_size": 12.8}, "ωB97M-V against r²SCAN+rVV10": {"on_each_member's_sign": {"agree": 5, "disagree": 0}, "on_each_pair's_order": {"agree": 8, "disagree": 0, "too_close_to_tell": 2}, "mean_difference": 0.062, "mean_absolute_difference_as_percent_of_the_mean_size": 6.0, "mean_absolute_difference_in_changes_between_members_as_percent_of_their_mean_size": 18.4}, "CCSD(T) on a cluster against r²SCAN+rVV10": {"on_each_member's_sign": {"agree": 5, "disagree": 0}, "on_each_pair's_order": {"agree": 8, "disagree": 0, "too_close_to_tell": 2}, "mean_difference": 0.136, "mean_absolute_difference_as_percent_of_the_mean_size": 13.2, "mean_absolute_difference_in_changes_between_members_as_percent_of_their_mean_size": 11.3}, "RPBE against r²SCAN+rVV10": {"on_each_member's_sign": {"agree": 5, "disagree": 0}, "on_each_pair's_order": {"agree": 5, "disagree": 4, "too_close_to_tell": 1}, "mean_difference": 0.406, "mean_absolute_difference_as_percent_of_the_mean_size": 39.3, "mean_absolute_difference_in_changes_between_members_as_percent_of_their_mean_size": 97.9}}}, {"quantity": "the saddle's energy from the gas, in eV", "methods_and_checks": ["Plane-wave PAW DFT on slabs in the DFT code, with no zero-point terms. A learned potential proposed the structures, r²SCAN+rVV10 converged them, and any other method is a single point on those. This sort of step missed our check against measurements. Against 4 measured apparent activation energies, of silanes with silica's OH and of water with Al–CH₃, with zero-point terms added, r²SCAN+rVV10 was off by 0.27 eV on average (31% of their mean size), and too low in 2. On the same structures the error was 0.26 eV (30%) in HSE06-D3(BJ), 0.28 eV (33%) in rev-vdW-DF2, 0.48 eV (56%) in RPBE. Of 5 differences over 0.3 eV between those cases, r²SCAN+rVV10 had the right sign in 3, and was off by 0.45 eV (55%) on average. One reference was measured in supercritical CO₂, and one is our slope through two measured rates. No barrier of a metal precursor, or on a nitride, was checked. As a rough test of energies, one molecule's ligand exchanges in r²SCAN+rVV10 released this share of a whole cycle's measured heat, which includes the film's condensation: 72% for Al₂O₃. RPBE has no dispersion term, so can put a state that dispersion binds, as it does a large adsorbed molecule, far too high. The methods' agreement is therefore also counted without it. A value “on a cluster” is a hybrid's on the slab, corrected to the named method on a cluster that is cut from it, and so isn't independent of that hybrid's."], "members": [{"member": "Si(nPr)Cl₃", "note": "Its own record lists a doubt. It lies at whichever site of one amorphous patch its own search chose, so a difference from another member can be that of their sites.", "r²SCAN+rVV10": 0.46, "CCSD(T) on a cluster": 0.57, "HSE06-D3(BJ)": 0.47, "rev-vdW-DF2": 0.54, "RPBE": 1.44, "ωB97M-V": 0.5}, {"member": "SiCl₄", "note": "It lies at whichever site of one amorphous patch its own search chose, so a difference from another member can be that of their sites.", "r²SCAN+rVV10": 0.41, "CCSD(T) on a cluster": 0.52, "HSE06-D3(BJ)": 0.41, "rev-vdW-DF2": 0.51, "RPBE": 1.61, "ωB97M-V": 0.43}, {"member": "SiHCl₃", "note": "It lies at whichever site of one amorphous patch its own search chose, so a difference from another member can be that of their sites.", "r²SCAN+rVV10": 0.13, "CCSD(T) on a cluster": 0.24, "HSE06-D3(BJ)": 0.14, "rev-vdW-DF2": 0.22, "RPBE": 1.15, "ωB97M-V": 0.17}, {"member": "SiMe₃Cl", "note": "It lies at whichever site of one amorphous patch its own search chose, so a difference from another member can be that of their sites.", "r²SCAN+rVV10": 0.44, "CCSD(T) on a cluster": 0.56, "HSE06-D3(BJ)": 0.46, "rev-vdW-DF2": 0.48, "RPBE": 1.46, "ωB97M-V": 0.46}, {"member": "Si₂Cl₆", "note": "It lies at whichever site of one amorphous patch its own search chose, so a difference from another member can be that of their sites.", "r²SCAN+rVV10": 0.08, "CCSD(T) on a cluster": 0.13, "HSE06-D3(BJ)": -0.03, "rev-vdW-DF2": 0.14, "RPBE": 1.53, "ωB97M-V": 0.01}], "agreement": {"margin": 0.03, "all methods but CCSD(T) on a cluster and RPBE": {"on_each_member's_sign": {"agree": 4, "disagree": 0, "too_close_to_tell": 1}, "on_each_pair's_order": {"agree": 7, "disagree": 0, "too_close_to_tell": 3}}, "all methods": {"on_each_member's_sign": {"agree": 4, "disagree": 0, "too_close_to_tell": 1}, "on_each_pair's_order": {"agree": 4, "disagree": 5, "too_close_to_tell": 1}}, "HSE06-D3(BJ) against r²SCAN+rVV10": {"on_each_member's_sign": {"agree": 4, "disagree": 0, "too_close_to_tell": 1}, "on_each_pair's_order": {"agree": 8, "disagree": 0, "too_close_to_tell": 2}, "mean_difference": -0.014, "mean_absolute_difference_as_percent_of_the_mean_size": 9.9, "mean_absolute_difference_in_changes_between_members_as_percent_of_their_mean_size": 25.2}, "rev-vdW-DF2 against r²SCAN+rVV10": {"on_each_member's_sign": {"agree": 5, "disagree": 0}, "on_each_pair's_order": {"agree": 7, "disagree": 0, "too_close_to_tell": 3}, "mean_difference": 0.074, "mean_absolute_difference_as_percent_of_the_mean_size": 24.3, "mean_absolute_difference_in_changes_between_members_as_percent_of_their_mean_size": 14.0}, "ωB97M-V against r²SCAN+rVV10": {"on_each_member's_sign": {"agree": 4, "disagree": 0, "too_close_to_tell": 1}, "on_each_pair's_order": {"agree": 8, "disagree": 0, "too_close_to_tell": 2}, "mean_difference": 0.01, "mean_absolute_difference_as_percent_of_the_mean_size": 12.5, "mean_absolute_difference_in_changes_between_members_as_percent_of_their_mean_size": 22.4}, "CCSD(T) on a cluster against r²SCAN+rVV10": {"on_each_member's_sign": {"agree": 5, "disagree": 0}, "on_each_pair's_order": {"agree": 8, "disagree": 0, "too_close_to_tell": 2}, "mean_difference": 0.1, "mean_absolute_difference_as_percent_of_the_mean_size": 32.9, "mean_absolute_difference_in_changes_between_members_as_percent_of_their_mean_size": 13.1}, "RPBE against r²SCAN+rVV10": {"on_each_member's_sign": {"agree": 5, "disagree": 0}, "on_each_pair's_order": {"agree": 4, "disagree": 4, "too_close_to_tell": 2}, "mean_difference": 1.13, "mean_absolute_difference_as_percent_of_the_mean_size": 373.0, "mean_absolute_difference_in_changes_between_members_as_percent_of_their_mean_size": 104.7}}}, {"quantity": "the adsorption energy, in eV", "methods_and_checks": ["Plane-wave PAW DFT on slabs in the DFT code, with no zero-point terms. A learned potential proposed the structures, r²SCAN+rVV10 converged them, and any other method is a single point on those. This sort of step missed our check against measurements. Against 4 measured apparent activation energies, of silanes with silica's OH and of water with Al–CH₃, with zero-point terms added, r²SCAN+rVV10 was off by 0.27 eV on average (31% of their mean size), and too low in 2. On the same structures the error was 0.26 eV (30%) in HSE06-D3(BJ), 0.28 eV (33%) in rev-vdW-DF2, 0.48 eV (56%) in RPBE. Of 5 differences over 0.3 eV between those cases, r²SCAN+rVV10 had the right sign in 3, and was off by 0.45 eV (55%) on average. One reference was measured in supercritical CO₂, and one is our slope through two measured rates. No barrier of a metal precursor, or on a nitride, was checked. As a rough test of energies, one molecule's ligand exchanges in r²SCAN+rVV10 released this share of a whole cycle's measured heat, which includes the film's condensation: 72% for Al₂O₃. RPBE has no dispersion term, so can put a state that dispersion binds, as it does a large adsorbed molecule, far too high. The methods' agreement is therefore also counted without it. A value “on a cluster” is a hybrid's on the slab, corrected to the named method on a cluster that is cut from it, and so isn't independent of that hybrid's."], "members": [{"member": "Si(nPr)Cl₃", "note": "Its own record lists a doubt. It lies at whichever site of one amorphous patch its own search chose, so a difference from another member can be that of their sites.", "r²SCAN+rVV10": -0.81, "CCSD(T) on a cluster": -0.85, "HSE06-D3(BJ)": -0.95, "rev-vdW-DF2": -0.73, "RPBE": 0.41, "ωB97M-V": -0.88}, {"member": "SiCl₄", "note": "It lies at whichever site of one amorphous patch its own search chose, so a difference from another member can be that of their sites.", "r²SCAN+rVV10": -0.6, "CCSD(T) on a cluster": -0.65, "HSE06-D3(BJ)": -0.77, "rev-vdW-DF2": -0.56, "RPBE": 0.26, "ωB97M-V": -0.65}, {"member": "SiHCl₃", "note": "It lies at whichever site of one amorphous patch its own search chose, so a difference from another member can be that of their sites.", "r²SCAN+rVV10": -0.63, "CCSD(T) on a cluster": -0.68, "HSE06-D3(BJ)": -0.78, "rev-vdW-DF2": -0.58, "RPBE": 0.32, "ωB97M-V": -0.68}, {"member": "SiMe₃Cl", "note": "It lies at whichever site of one amorphous patch its own search chose, so a difference from another member can be that of their sites.", "r²SCAN+rVV10": -0.81, "CCSD(T) on a cluster": -0.83, "HSE06-D3(BJ)": -0.96, "rev-vdW-DF2": -0.8, "RPBE": 0.15, "ωB97M-V": -0.84}, {"member": "Si₂Cl₆", "note": "It lies at whichever site of one amorphous patch its own search chose, so a difference from another member can be that of their sites.", "r²SCAN+rVV10": -0.77, "CCSD(T) on a cluster": -0.81, "HSE06-D3(BJ)": -0.97, "rev-vdW-DF2": -0.7, "RPBE": 0.47, "ωB97M-V": -0.84}], "agreement": {"margin": 0.03, "all methods but CCSD(T) on a cluster and RPBE": {"on_each_member's_sign": {"agree": 5, "disagree": 0}, "on_each_pair's_order": {"agree": 6, "disagree": 1, "too_close_to_tell": 3}}, "all methods": {"on_each_member's_sign": {"agree": 0, "disagree": 5}, "on_each_pair's_order": {"agree": 2, "disagree": 5, "too_close_to_tell": 3}}, "HSE06-D3(BJ) against r²SCAN+rVV10": {"on_each_member's_sign": {"agree": 5, "disagree": 0}, "on_each_pair's_order": {"agree": 6, "disagree": 0, "too_close_to_tell": 4}, "mean_difference": -0.162, "mean_absolute_difference_as_percent_of_the_mean_size": 22.4, "mean_absolute_difference_in_changes_between_members_as_percent_of_their_mean_size": 23.3}, "rev-vdW-DF2 against r²SCAN+rVV10": {"on_each_member's_sign": {"agree": 5, "disagree": 0}, "on_each_pair's_order": {"agree": 7, "disagree": 0, "too_close_to_tell": 3}, "mean_difference": 0.05, "mean_absolute_difference_as_percent_of_the_mean_size": 6.9, "mean_absolute_difference_in_changes_between_members_as_percent_of_their_mean_size": 28.3}, "ωB97M-V against r²SCAN+rVV10": {"on_each_member's_sign": {"agree": 5, "disagree": 0}, "on_each_pair's_order": {"agree": 7, "disagree": 0, "too_close_to_tell": 3}, "mean_difference": -0.054, "mean_absolute_difference_as_percent_of_the_mean_size": 7.5, "mean_absolute_difference_in_changes_between_members_as_percent_of_their_mean_size": 16.7}, "CCSD(T) on a cluster against r²SCAN+rVV10": {"on_each_member's_sign": {"agree": 5, "disagree": 0}, "on_each_pair's_order": {"agree": 7, "disagree": 0, "too_close_to_tell": 3}, "mean_difference": -0.04, "mean_absolute_difference_as_percent_of_the_mean_size": 5.5, "mean_absolute_difference_in_changes_between_members_as_percent_of_their_mean_size": 11.7}, "RPBE against r²SCAN+rVV10": {"on_each_member's_sign": {"agree": 0, "disagree": 5}, "on_each_pair's_order": {"agree": 4, "disagree": 4, "too_close_to_tell": 2}, "mean_difference": 1.05, "mean_absolute_difference_as_percent_of_the_mean_size": 144.5, "mean_absolute_difference_in_changes_between_members_as_percent_of_their_mean_size": 171.7}}}, {"quantity": "the reaction energy, in eV", "methods_and_checks": ["Plane-wave PAW DFT on slabs in the DFT code, with no zero-point terms. A learned potential proposed the structures, r²SCAN+rVV10 converged them, and any other method is a single point on those. This sort of step missed our check against measurements. Against 4 measured apparent activation energies, of silanes with silica's OH and of water with Al–CH₃, with zero-point terms added, r²SCAN+rVV10 was off by 0.27 eV on average (31% of their mean size), and too low in 2. On the same structures the error was 0.26 eV (30%) in HSE06-D3(BJ), 0.28 eV (33%) in rev-vdW-DF2, 0.48 eV (56%) in RPBE. Of 5 differences over 0.3 eV between those cases, r²SCAN+rVV10 had the right sign in 3, and was off by 0.45 eV (55%) on average. One reference was measured in supercritical CO₂, and one is our slope through two measured rates. No barrier of a metal precursor, or on a nitride, was checked. As a rough test of energies, one molecule's ligand exchanges in r²SCAN+rVV10 released this share of a whole cycle's measured heat, which includes the film's condensation: 72% for Al₂O₃. RPBE has no dispersion term, so can put a state that dispersion binds, as it does a large adsorbed molecule, far too high. The methods' agreement is therefore also counted without it. A value “on a cluster” is a hybrid's on the slab, corrected to the named method on a cluster that is cut from it, and so isn't independent of that hybrid's."], "members": [{"member": "Si(nPr)Cl₃", "note": "Its own record lists a doubt. It lies at whichever site of one amorphous patch its own search chose, so a difference from another member can be that of their sites.", "r²SCAN+rVV10": -0.7, "HSE06-D3(BJ)": -0.81, "rev-vdW-DF2": -0.65, "RPBE": -0.02, "ωB97M-V": -0.76}, {"member": "SiCl₄", "note": "It lies at whichever site of one amorphous patch its own search chose, so a difference from another member can be that of their sites.", "r²SCAN+rVV10": -0.61, "HSE06-D3(BJ)": -0.71, "rev-vdW-DF2": -0.55, "RPBE": -0.02, "ωB97M-V": -0.66}, {"member": "SiHCl₃", "note": "It lies at whichever site of one amorphous patch its own search chose, so a difference from another member can be that of their sites.", "r²SCAN+rVV10": -0.56, "HSE06-D3(BJ)": -0.62, "rev-vdW-DF2": -0.51, "RPBE": -0.04, "ωB97M-V": -0.6}, {"member": "SiMe₃Cl", "note": "In RPBE another of its products lies lower. It lies at whichever site of one amorphous patch its own search chose, so a difference from another member can be that of their sites.", "r²SCAN+rVV10": -0.32, "HSE06-D3(BJ)": -0.37, "rev-vdW-DF2": -0.29, "RPBE": 0.27, "ωB97M-V": -0.35}, {"member": "Si₂Cl₆", "note": "It lies at whichever site of one amorphous patch its own search chose, so a difference from another member can be that of their sites.", "r²SCAN+rVV10": -0.67, "HSE06-D3(BJ)": -0.8, "rev-vdW-DF2": -0.6, "RPBE": 0.09, "ωB97M-V": -0.73}], "agreement": {"margin": 0.03, "all methods but RPBE": {"on_each_member's_sign": {"agree": 5, "disagree": 0}, "on_each_pair's_order": {"agree": 9, "disagree": 0, "too_close_to_tell": 1}}, "all methods": {"on_each_member's_sign": {"agree": 1, "disagree": 2, "too_close_to_tell": 2}, "on_each_pair's_order": {"agree": 4, "disagree": 2, "too_close_to_tell": 4}}, "HSE06-D3(BJ) against r²SCAN+rVV10": {"on_each_member's_sign": {"agree": 5, "disagree": 0}, "on_each_pair's_order": {"agree": 9, "disagree": 0, "too_close_to_tell": 1}, "mean_difference": -0.09, "mean_absolute_difference_as_percent_of_the_mean_size": 15.7, "mean_absolute_difference_in_changes_between_members_as_percent_of_their_mean_size": 24.1}, "rev-vdW-DF2 against r²SCAN+rVV10": {"on_each_member's_sign": {"agree": 5, "disagree": 0}, "on_each_pair's_order": {"agree": 9, "disagree": 0, "too_close_to_tell": 1}, "mean_difference": 0.052, "mean_absolute_difference_as_percent_of_the_mean_size": 9.1, "mean_absolute_difference_in_changes_between_members_as_percent_of_their_mean_size": 10.3}, "ωB97M-V against r²SCAN+rVV10": {"on_each_member's_sign": {"agree": 5, "disagree": 0}, "on_each_pair's_order": {"agree": 9, "disagree": 0, "too_close_to_tell": 1}, "mean_difference": -0.048, "mean_absolute_difference_as_percent_of_the_mean_size": 8.4, "mean_absolute_difference_in_changes_between_members_as_percent_of_their_mean_size": 9.2}, "RPBE against r²SCAN+rVV10": {"on_each_member's_sign": {"agree": 1, "disagree": 2, "too_close_to_tell": 2}, "on_each_pair's_order": {"agree": 4, "disagree": 2, "too_close_to_tell": 4}, "mean_difference": 0.628, "mean_absolute_difference_as_percent_of_the_mean_size": 109.8, "mean_absolute_difference_in_changes_between_members_as_percent_of_their_mean_size": 65.5}}}]}